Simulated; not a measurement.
{"formula": "Pd8ZnAs2", "space_group": "Cm", "property": "orbital make-up of the electronic states", "method": {"name": "r²SCAN, with Löwdin's projections of the states", "program": "our DFT code", "known_error": "In our tests on 61 crystals, our DFT code and VASP agreed within 0.05 eV on a centre and 1 point on a share nine times in ten, but another choice of orbitals often changes a share by 10 to 60% of itself, and typically moves a centre by 0.1 eV, or by 0.3 for an early metal's d and 0.7 for a metal's p."}, "notes": ["Our DFT code projects the states on free atoms' orbitals, made orthogonal by Löwdin's method, and our own script averages over energy, so counts and shares are approximate.", "A shell's centre is the mean energy of the middle 80% of its filled states, over all its element's atoms, and its marks are the means around their 10% and 90% points. Its count includes its share of the bonds, so a formally empty shell has one too.", "In our tests against measurement (in arXiv:1505.05245 and arXiv:2007.11150), r²SCAN put the d states of Zn and Cd 1.6 to 3.2 eV too high.", "Energies are from the Fermi level, and states are counted down to −12 eV, or −17 for Zn 3d, As 4s and As 4p. A shell may have gaps between its marks, so its centre is a mean and needn't be a level. Weight in a distant band can pull a mark far out, and the centre too.", "Densities of states are of both spins, and are converged to about 5%, except beside narrow peaks and in dips. Those at the Fermi level are averaged over about 0.1 eV, so beside a steep edge they take in its tail.", "The rest of the states lies in shells that aren't named, such as most elements' outer s, or in no orbital, as between the atoms. Most metals' empty p shells aren't projected on, so their neighbours' counts and shares take in part of that weight."], "values": {"filled_shells": {"Pd 4d": {"electrons_per_atom": 9.3, "centre_eV": -2.84, "lower_mark_eV": -5.0, "upper_mark_eV": -1.1}, "Zn 3d": {"electrons_per_atom": 10.0, "centre_eV": -7.0, "lower_mark_eV": -7.1, "upper_mark_eV": -6.3}, "As 4s": {"electrons_per_atom": 1.6, "centre_eV": -12.08, "lower_mark_eV": -12.9, "upper_mark_eV": -4.4}, "As 4p": {"electrons_per_atom": 3.4, "centre_eV": -4.92, "lower_mark_eV": -6.5, "upper_mark_eV": -1.0}}, "states_at_the_fermi_level_per_eV_per_atom": 0.47, "mean_states_per_eV_per_atom_in_ranges_from_the_fermi_level": {"−1.5 to 0 eV": 1.01, "−0.3 to 0 eV": 0.46, "0 to 0.3 eV": 0.43, "0 to 1.5 eV": 0.34}, "shares_at_the_fermi_level_percent": {"Pd 4d": 57, "As 4p": 19, "As 4s": 4, "the rest": 20}, "states_at_the_fermi_level_per_eV_per_atom_of_its_element": {"Pd 4d": 0.37, "Zn 3d": 0.01, "As 4s": 0.095, "As 4p": 0.49}}, "structure": {"cell": {"a": 6.988, "b": 12.698, "c": 4.691, "beta": 126.24}, "sites": [["Pd", "2a", 0, 0, 0], ["Pd", "2a", 0.2308, 0, 0.7143], ["Pd", "4b", 0.1061, 0.3845, 0.7736], ["Pd", "4b", 0.3854, 0.1941, 0.07], ["Pd", "4b", 0.3965, 0.3322, 0.5457], ["Zn", "2a", 0.6357, 0, 0.3062], ["As", "4b", 0.1756, 0.1607, 0.3593]], "relaxed_in": "r²SCAN", "starting_structure": "a calculated one from the Alexandria database"}, "ground_state": {"method": "r²SCAN", "program": "our DFT code", "energy_above_hull_meV_per_atom": 47, "magnetic_order": "none"}, "notes_on_the_results": {"notes": ["Within 1.5 eV of the Fermi level the density of states, per eV and atom and averaged over about 0.1 eV, is highest (1.71) at −1.15 eV. Within 1.5 eV of the Fermi level it is lowest (0.27) at +0.60 eV."]}, "run_times": {"this_property": ["Our DFT code, r²SCAN single point with density of states (11 atoms, 8×8×8 k-mesh, 15×15×15 k-mesh for the density of states): 2.1 min on 16 vCPUs (AMD EPYC)."]}}